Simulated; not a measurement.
{"formula": "Sr2ZrGeS5", "space_group": "Cmc2_1", "property": "spin–orbit splittings at the band edges", "method": {"name": "r²SCAN with spin–orbit coupling", "program": "dft", "known_error": "In our tests on 11 semiconductors with no atom heavier than tellurium, r²SCAN's split-off energies were typically 5% under the measured ones (in Carrier and Wei, arXiv:cond-mat/0403409), while its gaps are usually too narrow, and its spin splittings have had only one test against measurement (Sakano et al., arXiv:1205.3005)."}, "notes": ["The bands, and so the gap, were made self-consistent with spin–orbit coupling, with no atom moved.", "Coordinates of k are in the reciprocal axes of the conventional cell."], "caution": "The crystal's structure or ground state is in some doubt; see the notes after the results.", "values": {"r²SCAN_gap_without_the_coupling_eV": 0.43, "r²SCAN_gap_with_the_coupling_eV": 0.43, "valence_top_at": "near k = (0.44, 0.97, 0)", "conduction_bottom_at": "zone-boundary point k = (0, 1, 0)", "valence_spin_splitting_meV": 0, "conduction_spin_splitting_meV": 0, "conduction_spin_splitting_coefficient_α_eV_Å": "under 0.05"}, "structure": {"cell": {"a": 3.97, "b": 16.966, "c": 13.162}, "sites": [["Sr", "4a", 0, 0.0884, 0], ["Sr", "4a", 0, 0.1331, 0.3453], ["Zr", "4a", 0, 0.221, 0.6163], ["Ge", "4a", 0, 0.446, 0.2066], ["S", "4a", 0, 0.0771, 0.5853], ["S", "4a", 0, 0.2637, 0.9824], ["S", "4a", 0, 0.3057, 0.2443], ["S", "4a", 0, 0.3667, 0.6632], ["S", "4a", 0, 0.4993, 0.8832]], "relaxed_in": "r²SCAN", "starting_structure": "a calculated one from the Alexandria database"}, "ground_state": {"method": "r²SCAN", "program": "dft", "energy_above_hull_meV_per_atom": 121, "magnetic_order": "none"}, "notes_on_the_results": {"notes": ["Without the coupling, neither edge is a threefold level that lies clear of the other bands, so no split-off energy is given.", "Spins at the valence edge: the band's two branches lie within 1 meV of each other. The edge lies 0.196 Å⁻¹ from the zone-boundary point k = (0.5, 0.5, 0), where time reversal makes them meet, and 59 meV higher than the band there. That is more than the splitting, so the edge has been moved by something else, and no linear coefficient describes it.", "Spins at the conduction edge: the band's two branches lie within 1 meV of each other. Near the zone-boundary point k = (0, 1, 0) they have no splitting that is linear in k, or one with a coefficient under 0.05 eV Å. The fit gives about 0.005, which is too small to be resolved here.", "The remaining notes are on the crystal's structure and ground state.", "In r²SCAN, a gap as narrow as this crystal's is often half the real one, or less."]}, "run_times": {"this_property": ["r²SCAN+SOC single point with band energies (18 atoms, 40 k-points, with a search for the band edges over many further k-points): 1.7 min on 16 vCPUs (AMD EPYC)."]}}